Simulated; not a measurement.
{"formula": "NbFeGe", "space_group": "Amm2", "property": "Bader charges", "method": {"name": "r²SCAN, with Bader's analysis of the density", "program": "our DFT code", "known_error": "In our tests on over 100 crystals, our DFT code's and VASP's mean charges of an element differed by 0.01 e in the median, and by about 0.3 e at most, in perchlorates, where our DFT code's match a calculation with all the electrons."}, "notes": ["Sites are numbered by element in the order of the structure's list, and are given only where an element's atoms differ by 0.05 e or more.", "A Bader charge is not an oxidation state: in a salt it's usually smaller, and in an alloy it also counts how the atoms share the space.", "Our own script averages the atoms' charges, and gives any maximum of the density on a bond between two like atoms of a non-metal or metalloid to those atoms.", "Electrons between the atoms, as in an electride, count as an atom's unless the density has a maximum there.", "The remaining notes are on the crystal's structure and ground state.", "r²SCAN puts the magnetic metals Cr, Fe and Co too low in energy beside many of their compounds, so one that has been made can seem unstable, most of all where that element is among its competing phases.", "r²SCAN can give a metal moments that are too large, or that the real one lacks, and can choose the wrong order."], "structure": {"cell": {"a": 3.553, "b": 11.305, "c": 6.566}, "sites": [["Nb", "2a", 0, 0, 0], ["Nb", "4d", 0, 0.204, 0.3844], ["Fe", "2b", 0.5, 0, 0.3408], ["Fe", "4e", 0.5, 0.129, 0.714], ["Ge", "2a", 0, 0, 0.5929], ["Ge", "4e", 0.5, 0.1654, 0.0888]], "relaxed_in": "r²SCAN", "starting_structure": "a calculated one from the Materials Project"}, "values": {"mean_charges_e": {"Nb": 1.05, "Fe": 0.0, "Ge": -1.04}, "charges_of_unlike_sites_e": {"Ge1": -0.86, "Ge2": -1.14}, "mean_basin_volumes_Å3": {"Nb": 14.5, "Fe": 12.6, "Ge": 16.9}}, "ground_state": {"method": "r²SCAN", "program": "our DFT code", "energy_above_hull_meV_per_atom": 19, "magnetic_order": "antiferromagnetic"}, "notes_on_the_results": {"notes": ["The remaining notes are on the crystal's structure and ground state.", "The crystal's structure is within 0.1 Å of space group P-62m.", "The crystal's relaxation began in space group Ima2 with 18 atoms in the primitive cell, and ended within 0.03 Å of the higher symmetry of space group Amm2.", "The crystal lies 19 meV per atom above another structure of this formula, one from our own calculations in space group P4/nmm."]}, "run_times": {"this_property": ["Our DFT code, r²SCAN single point with Bader charges (36 atoms, 180 k-points, spin-polarised): 4.1 min on 16 vCPUs (AMD EPYC)."]}}